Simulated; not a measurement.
{"formula": "Li2CuUS4", "space_group": "P2/m", "property": "magnetic ground state among collinear orders", "method": {"name": "r²SCAN", "program": "dft", "known_error": "On compounds of Ce, Yb and the actinides in our tests, it told rightly whether a magnet has a net moment or is an antiferromagnet in 29 of 41, and gave moments to 30 of 43 that have no magnetic order. Its competing phases and elements may have used any of our builds. Put on one zero, their energies agreed within 0.13 meV per atom in nine of ten, but about one magnetic run in fifty ended in another state."}, "notes": ["The moments are spins alone, and a site's is that within a sphere whose radius is about 0.4 of its atom's shortest bond.", "A label such as S1 counts that element's sites, in the structure's order.", "The values with spin–orbit coupling rest on a further run, with no atom moved and the spins started along c. All the others leave it out. A small change in an actinide's spin doesn't show that the coupling matters little.", "The polarisation is averaged over about 0.1 eV.", "A partly filled 5f shell has several states in r²SCAN, and a calculation can end in one that is up to 0.1 eV per atom above the lowest, with another gap and another ranking of the magnetic orders.", "The moments on uranium are the spins alone, without the orbital moment, which opposes the spin and is usually as large or larger. The real moments on uranium, and their order, may be quite different, or they may vanish.", "r²SCAN can give a metal moments that are too large, or that the real one lacks, and can choose the wrong order."], "caution": "Some of these results are doubtful; see the notes after them.", "values": {"magnetic_order": "ferromagnetic", "kind_of_order_is_decided_in_this_method": false, "net_moment_μB_per_formula_unit": 1.0, "magnetisation_T": 0.079, "site_moments_μB": {"Cu": -0.18, "U": 1.4, "S1": -0.1, "S2": -0.07}, "spin_polarisation_at_fermi_level_percent": 96, "whole_band_gap_of_the_insulating_spin_eV": 1.15, "with_spin_orbit": {"sizes_of_spin_moments_μB": {"Cu": 0.15, "U": 1.24}, "net_spin_moment_μB_per_formula_unit": 0.92}, "without_it_on_the_same_k_points": {"sizes_of_spin_moments_μB": {"Cu": 0.17, "U": 1.38}, "net_spin_moment_μB_per_formula_unit": 1.0}, "list_of_orders": [{"order": "spins opposed in all of the U–U pairs at 3.92 Å, all at 6.07 Å and all at 6.46 Å", "energy_meV_per_magnetic_atom": -61}, {"order": "parallel spins", "energy_meV_per_magnetic_atom": 0}, {"order": "spins opposed in none of the U–U pairs at 3.92 Å, none at 6.07 Å and all at 6.46 Å", "energy_meV_per_magnetic_atom": 1.3}, {"order": "spins opposed in none of the U–U pairs at 3.92 Å, all at 6.07 Å and all at 6.46 Å", "energy_meV_per_magnetic_atom": 14.5}]}, "structure": {"cell": {"a": 6.07, "b": 3.925, "c": 6.463, "beta": 106.36}, "sites": [["Li", "1a", 0, 0, 0], ["Li", "1e", 0.5, 0.5, 0], ["Cu", "1f", 0, 0.5, 0.5], ["U", "1g", 0.5, 0, 0.5], ["S", "2m", 0.2533, 0, 0.7573], ["S", "2n", 0.2384, 0.5, 0.2679]], "relaxed_in": "r²SCAN", "starting_structure": "a calculated one from the Alexandria database"}, "ground_state": {"method": "r²SCAN", "program": "dft", "energy_above_hull_meV_per_atom": 73}, "notes_on_the_results": {"notes": ["By their coarse meshes of k-points, the list's energies can be several meV off.", "The magnetic order is undecided, since the states that were compared may fill their orbitals differently. The values are for the one that ends lowest.", "This is the lowest state found from nine collinear starts. The list's distances and energies, per U, are from rougher runs with fewer k-points, on the structure relaxed from parallel spins. With the two compared states relaxed and with the full k-points, the best other state lies 27 meV per U higher. The list leaves out further states, from +15.2 up.", "The rougher runs and the final ones disagree by far more than their k-points explain, so they probably reached different fillings of the orbitals. So the differences from parallel spins in the list aren't couplings of the spins, and the order is in doubt.", "It is a half-metal, with its gap in the minority spin. r²SCAN puts the filled 5f levels of uranium too high and the empty ones too low, which can close a gap, and then makes its magnetic order and spin polarisation unreliable."]}}